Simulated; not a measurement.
{"formula": "Sr2TiSnO6", "space_group": "Fm-3m", "property": "relaxed structure and formation energy", "method": {"name": "r²SCAN", "program": "dft", "known_error": "On oxides and halides in our tests, it missed measured formation enthalpies by 0.07 eV per atom and volumes by 1% on average. Its competing phases and elements may have used any of our builds. Put on one zero, their energies agreed within 0.13 meV per atom in nine of ten, but about one magnetic run in fifty ended in another state."}, "notes": ["A learned potential took the relaxation's first steps, and DFT finished it. No distortion of lower symmetry was looked for, except any that an order of spins or orbitals brings, so the crystal may be unstable against one.", "The values with spin–orbit coupling rest on a further run, with no atom moved. All the others leave it out.", "The hull is built from a list of measured and predicted phases of these elements, in the same method. Most of those were relaxed by a learned potential and then loosely by DFT, which in a few left the potential's cell as it was.", "In our tests the cohesive energies of 22 transition metals missed by 0.4 eV per atom on average, and a compound carries its elements' errors in proportion.", "Our list of phases has no other structure of this formula, so none was compared.", "The relaxed crystal is itself among the listed phases, one from the Materials Project.", "In a wide-gap oxide of Ti, V, Nb, Ta, Mo or W, the gap in r²SCAN is typically 0 to 15% below the measured edge of absorption, by our tests."], "structure": {"cell": {"a": 7.968}, "sites": [["Sr", "8c", 0.25, 0.25, 0.25], ["Ti", "4a", 0, 0, 0], ["Sn", "4b", 0.5, 0.5, 0.5], ["O", "24e", 0.2445, 0, 0]], "relaxed_in": "r²SCAN", "before_relaxation": {"source": "a calculated one from the Materials Project", "space_group": "Fm-3m", "cell": {"a": 8.059}, "sites": [["Sr", "8c", 0.25, 0.25, 0.25], ["Ti", "4a", 0, 0, 0], ["Sn", "4b", 0.5, 0.5, 0.5], ["O", "24e", 0.2441, 0, 0]]}}, "values": {"formation_energy_eV_per_atom": -2.952, "energy_above_hull_meV_per_atom": 16, "cohesive_energy_eV_per_atom": 5.81, "band_gap_eV": 3.57, "gap_is_direct": false, "least_direct_gap_eV": 3.59, "density_g_per_cm3": 5.75, "volume_Å3_per_atom": 12.65, "magnetic_order": "none", "formation_energy_with_spin_orbit_eV_per_atom": -2.949, "band_gap_with_spin_orbit_eV": 3.57, "least_direct_gap_with_spin_orbit_eV": 3.57, "dimensions_of_bonding": 3, "is_polar": false, "nearest_neighbours_Å": {"Ti–O": 1.95, "Sn–O": 2.04, "Sr–O": 2.82}, "neighbours": {"Sr": "12 O at 2.82 Å [SrO₁₂ cuboctahedron]", "Ti": "6 O at 1.95 Å [TiO₆ octahedron]", "Sn": "6 O at 2.04 Å [SnO₆ octahedron]", "O": "1 Ti at 1.95 Å, 1 Sn at 2.04 Å (Ti–O–Sn 180°) and 4 Sr at 2.82 Å"}, "shortest_distances_of_other_pairs_Å": {"Sr–Ti": 3.45, "Sr–Sn": 3.45, "Sr–Sr": 3.98, "Ti–Sn": 3.98}, "lowest_mixture_of_other_formulas": [{"formula": "SrSnO3", "space_group": "Pnma", "share_of_atoms": 0.5, "formation_energy_eV_per_atom": -2.482, "structure_is_from": "the Materials Project"}, {"formula": "SrTiO3", "space_group": "I4/mcm", "share_of_atoms": 0.5, "formation_energy_eV_per_atom": -3.454, "structure_is_from": "the Materials Project"}], "energy_above_that_mixture_meV_per_atom": 16}, "notes_on_the_results": {"notes": ["Through its 12 O, Sr shares faces with 6 Sr, 4 Ti and 4 Sn, and corners with 12 Sr. Through its 6 O, Ti shares faces with 8 Sr, and corners with 6 Sn. Through its 6 O, Sn shares faces with 8 Sr, and corners with 6 Ti.", "The formation energy is relative to fcc Sr (ferromagnetic in r²SCAN, unlike the real metal; the moments lower that metal by about 8 meV per Sr atom), ω-Ti (lower in r²SCAN than its usual form), grey Sn and O₂ molecules.", "No moments survive from a start with parallel spins.", "The band gap is indirect, from Γ to X. The least direct gap lies at Γ."]}, "run_times": {"relaxation_and_ground_state": ["The learned potential PET-MAD, first guess at the structure, which DFT may not use (10 atoms): 12 s on 4 vCPUs (AMD EPYC).", "r²SCAN single point, 3 runs (10 atoms): from 5 s (4×4×4 k-mesh) to 8 s (4×4×4 k-mesh, spin-polarised) on 4 vCPUs (AMD EPYC), summing to 20 s.", "r²SCAN relaxation (10 atoms, 4×4×4 k-mesh, 5 steps): 8 s on 4 vCPUs (AMD EPYC).", "r²SCAN single point with band energies, 2 runs (10 atoms, 4×4×4 k-mesh): 6 s (bands at 10 k-points) and 7 s (bands at 33 k-points) on 4 vCPUs (AMD EPYC).", "r²SCAN+SOC single point with band energies (10 atoms, 4×4×4 k-mesh, bands at 5 k-points): 10 s on 4 vCPUs (AMD EPYC).", "Together these used 4.2 vCPU-minutes."]}}